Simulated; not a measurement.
{"formula": "C14H10ClN3Pt", "space_group": "C2/c", "property": "band gap", "method": {"name": "HSE06, without phonons or spin–orbit coupling, but for the values that name the coupling", "program": "dft", "known_error": ""}, "notes": ["If this gap lies between the filled and the empty d levels of Pt, excitations within that shell can absorb light far below it.", "HSE06's band edges were sought on its k-mesh, at points where the ground state's bands lie at or near their edges, and where its own levels pointed to a narrower gap. So a place that symmetry doesn't fix is usually taken from those bands, and is only rough.", "The change that spin–orbit coupling makes to the gap is from HSE06 made self-consistent with it.", "Coordinates of k are in the reciprocal axes of the conventional cell."], "values": {"band_gap_eV": 2.61, "gap_type": "indirect", "valence_top_at": "zone-boundary point k = (0, 1, 0)", "conduction_bottom_at": "near k = (0.32, 0.08, −0.04)", "least_direct_gap_eV": 2.64, "least_direct_gap_at": "zone-boundary point k = (0.5, 0.5, 0)", "band_gap_with_spin_orbit_eV": 2.6, "gap_type_with_spin_orbit": "indirect, but nearly direct", "least_direct_gap_with_spin_orbit_eV": 2.63}, "structure": {"cell": {"a": 10.851, "b": 13.312, "c": 8.478, "beta": 99.57}, "sites": [["Pt", "4e", 0, 0.0757, 0.25], ["C", "8f", 0.0511, 0.2224, 0.7087], ["C", "8f", 0.0816, 0.1209, 0.6845], ["C", "8f", 0.1597, 0.4794, 0.5168], ["C", "8f", 0.1675, 0.0575, 0.6175], ["C", "8f", 0.1828, 0.4185, 0.0025], ["C", "8f", 0.2192, 0.1107, 0.0732], ["C", "8f", 0.2343, 0.4099, 0.456], ["N", "4e", 0, 0.9344, 0.25], ["N", "8f", 0.1463, 0.0445, 0.1325], ["H", "8f", 0.0972, 0.2878, 0.671], ["H", "8f", 0.0842, 0.4542, 0.5763], ["H", "8f", 0.1269, 0.3622, 0.0503], ["H", "8f", 0.1961, 0.1889, 0.0887], ["H", "8f", 0.2171, 0.3301, 0.4627], ["Cl", "4e", 0, 0.2514, 0.25]], "relaxed_in": "r²SCAN+rVV10", "starting_structure": "a measured one from the Crystallography Open Database"}, "ground_state": {"method": "r²SCAN+rVV10", "program": "dft", "energy_above_hull_meV_per_atom": 236, "band_gap_eV": 2.02, "band_gap_with_spin_orbit_eV": 1.96, "magnetic_order": "none"}, "run_times": {"this_property": ["HSE06 single point with band energies (58 atoms, 3×3×3 k-mesh, bands at 7 k-points): 55 s on 32 vCPUs (Intel Xeon).", "HSE06 single point with band energies (58 atoms, 8 k-points, bands at 2 k-points): 30 s on 16 vCPUs (Intel Xeon).", "HSE06+SOC single point with band energies (58 atoms, 8 k-points, bands at 2 k-points): 92 s on 32 vCPUs (AMD EPYC).", "Together these used 86 vCPU-minutes."]}}